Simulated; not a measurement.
{"formula": "Zr2Pt2Bi", "space_group": "P4/mbm", "property": "orbital make-up of the electronic states", "method": {"name": "r²SCAN, with Löwdin's projections of the states", "program": "our DFT code", "known_error": "In our tests on 61 crystals, our DFT code and VASP agreed within 0.05 eV on a centre and 1 point on a share nine times in ten, but another choice of orbitals often changes a share by 10 to 60% of itself, and typically moves a centre by 0.1 eV, or by 0.3 for an early metal's d and 0.7 for a metal's p."}, "notes": ["Our DFT code projects the states on free atoms' orbitals, made orthogonal by Löwdin's method, and our own script averages over energy, so counts and shares are approximate.", "A shell's centre is the mean energy of the middle 80% of its filled states, over all its element's atoms, and its marks are the means around their 10% and 90% points. Its count includes its share of the bonds, so a formally empty shell has one too.", "Energies are from the Fermi level, and states are counted down to −12 eV, or −17 for Zr 4d, Bi 6s and Bi 6p. A shell may have gaps between its marks, so its centre is a mean and needn't be a level. Weight in a distant band can pull a mark far out, and the centre too.", "Densities of states are of both spins, and are converged to about 5%, except beside narrow peaks and in dips. Those at the Fermi level are averaged over about 0.1 eV, so beside a steep edge they take in its tail.", "The rest of the states lies in shells that aren't named, such as most elements' outer s, or in no orbital, as between the atoms. Most metals' empty p shells aren't projected on, so their neighbours' counts and shares take in part of that weight.", "These states are calculated without spin–orbit coupling, which would split Bi 6p and Pt 5d."], "structure": {"cell": {"a": 7.76, "c": 3.398}, "sites": [["Zr", "4g", 0.1626, 0.6626, 0], ["Pt", "4h", 0.372, 0.872, 0.5], ["Bi", "2b", 0, 0, 0.5]], "relaxed_in": "r²SCAN", "starting_structure": "a calculated one from the Alexandria database"}, "values": {"filled_shells": {"Zr 4d": {"electrons_per_atom": 3.0, "centre_eV": -3.04, "lower_mark_eV": -5.8, "upper_mark_eV": -0.4}, "Pt 5d": {"electrons_per_atom": 8.9, "centre_eV": -4.1, "lower_mark_eV": -5.5, "upper_mark_eV": -2.5}, "Bi 6s": {"electrons_per_atom": 1.8, "centre_eV": -11.48, "lower_mark_eV": -12.8, "upper_mark_eV": -4.5}, "Bi 6p": {"electrons_per_atom": 3.4, "centre_eV": -3.9, "lower_mark_eV": -6.4, "upper_mark_eV": -1.1}}, "states_at_the_fermi_level_per_eV_per_atom": 0.54, "mean_states_per_eV_per_atom_in_ranges_from_the_fermi_level": {"−1.5 to 0 eV": 0.47, "−0.3 to 0 eV": 0.58, "0 to 0.3 eV": 0.45, "0 to 1.5 eV": 0.94}, "shares_at_the_fermi_level_percent": {"Zr 4d": 57, "Pt 5d": 12, "Bi 6p": 8, "Bi 6s": 4, "the rest": 18}, "states_at_the_fermi_level_per_eV_per_atom_of_its_element": {"Zr 4d": 0.76, "Pt 5d": 0.16, "Bi 6s": 0.12, "Bi 6p": 0.22}}, "ground_state": {"method": "r²SCAN", "program": "our DFT code", "energy_above_hull_meV_per_atom": 106, "magnetic_order": "none"}, "notes_on_the_results": {"notes": ["Within 1.5 eV of the Fermi level the density of states, per eV and atom and averaged over about 0.1 eV, is highest (1.40) at +1.30 eV. Within 1.5 eV of the Fermi level it is lowest (0.35) at the lower end of that range."]}, "run_times": {"this_property": ["Our DFT code, r²SCAN single point with density of states (10 atoms, 275 k-points, 1,539-point k-mesh for the density of states): 30 s on 16 vCPUs (Intel Xeon)."]}}